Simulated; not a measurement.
{"formula": "LaScO3", "space_group": "Pnma", "property": "Seebeck coefficient against doping and temperature", "of": {"carriers": "electrons"}, "method": {"name": "Boltzmann equation at a constant relaxation time, on r²SCAN's bands with spin–orbit coupling", "program": "The DFT code and BoltzTraP2 26.3.1", "known_error": "In our only tests with gaps over 1 eV in r²SCAN, on three oxides and TiCoSb, whose gaps reach 2.2 eV, it fell short of all 14 measured coefficients, typically by a third. Our checks add no k-points between the lines that a note describes, so a value can occasionally be off by several times what they show, above all where many bands cross near an edge, as in a supercell."}, "notes": ["Each mass is that of one parabolic band with as many electrons and the same conductivity or Seebeck coefficient.", "The values without an axis are for grains of all orientations side by side.", "While one sign of carrier conducts, the coefficient depends on how the relaxation time changes with energy, and not on its length. The second set of values has scattering in proportion to the density of states, which in doped crystals missed measurements by more, nearly always falling short, and sometimes had the wrong sign.", "Doping only moves the Fermi level in the static crystal's bands, which is crude at 10²¹ per cm³. Phonon drag and polarons are left out, and whether the crystal can be so doped or so heated isn't calculated.", "The remaining notes are on the crystal's structure and ground state.", "The gap in r²SCAN is typically 20 to 30% too narrow, by our tests."], "values": {"net_doping_per_cm3": [1e+18, 1e+19, 1e+20, 1e+21], "seebeck_coefficient_microvolt_per_K": {"300 K": [-537, -341, -161, -62], "600 K": [-649, -452, -262, -123], "900 K": [-725, -528, -334, -166]}, "seebeck_coefficient_with_scattering_by_density_of_states_microvolt_per_K": {"300 K": [-481, -285, -108, -2], "600 K": [-571, -373, -182, -32], "900 K": [-632, -434, -239, -69]}, "seebeck_coefficient_by_axis_microvolt_per_K": {"a": {"300 K": [-531, -335, -154, -52], "600 K": [-637, -439, -249, -113], "900 K": [-714, -516, -323, -161]}, "b": {"300 K": [-542, -346, -166, -66], "600 K": [-657, -459, -269, -125], "900 K": [-729, -531, -336, -164]}, "c": {"300 K": [-539, -342, -162, -66], "600 K": [-655, -457, -268, -133], "900 K": [-736, -538, -344, -177]}}, "conductivity_over_relaxation_time_1e18_per_ohm_m_s": {"300 K": [0.019, 0.19, 1.8, 13], "600 K": [0.016, 0.16, 1.5, 12], "900 K": [0.013, 0.13, 1.3, 11]}, "conductivity_over_relaxation_time_by_axis_1e18_per_ohm_m_s": {"a": {"300 K": [0.023, 0.22, 2.1, 13], "600 K": [0.018, 0.17, 1.7, 12], "900 K": [0.013, 0.13, 1.3, 10]}, "b": {"300 K": [0.022, 0.22, 2.1, 17], "600 K": [0.02, 0.19, 1.9, 16], "900 K": [0.016, 0.16, 1.6, 14]}, "c": {"300 K": [0.013, 0.12, 1.2, 9.0], "600 K": [0.011, 0.11, 1.0, 8.6], "900 K": [0.009, 0.09, 0.88, 7.7]}}, "fermi_level_above_the_conduction_band_bottom_eV": {"300 K": [-0.1, -0.04, 0.04, 0.2], "600 K": [-0.26, -0.14, -0.01, 0.17], "900 K": [-0.45, -0.27, -0.09, 0.13]}, "conductivity_mass_in_electron_masses": {"300 K": [1.5, 1.5, 1.6, 2.1], "600 K": [1.8, 1.8, 1.8, 2.3], "900 K": [2.2, 2.2, 2.2, 2.7]}, "seebeck_mass_in_electron_masses": {"300 K": [1.4, 1.4, 1.5, 2.1], "600 K": [1.7, 1.7, 1.7, 2.3], "900 K": [2.0, 2.0, 2.1, 2.4]}, "highest_power_factor_over_relaxation_time_1e10_W_per_m_K2_s": {"300 K": 5.0, "600 K": 19, "900 K": 29}, "doping_at_that_power_factor_per_cm3": {"300 K": 1e+21, "600 K": 1e+21, "900 K": 1e+21}, "seebeck_coefficient_at_that_power_factor_microvolt_per_K": {"300 K": -62, "600 K": -123, "900 K": -166}, "with_a_coefficient_of_at_least_100_microvolt_per_K": {"highest_power_factor_over_relaxation_time_1e10_W_per_m_K2_s": {"300 K": 4.8}, "doping_at_that_power_factor_per_cm3": {"300 K": 2e+20}, "seebeck_coefficient_at_that_power_factor_microvolt_per_K": {"300 K": -131}}, "gap_of_these_bands_eV": 4.49}, "structure": {"cell": {"a": 5.795, "b": 8.097, "c": 5.678}, "sites": [["La", "4c", 0.0439, 0.25, 0.4891], ["Sc", "4a", 0, 0, 0], ["O", "4c", 0.4678, 0.25, 0.5979], ["O", "8d", 0.2041, 0.5521, 0.7042]], "relaxed_in": "r²SCAN", "starting_structure": "a measured one from the Crystallography Open Database"}, "ground_state": {"method": "r²SCAN", "program": "dft", "energy_above_hull_meV_per_atom": 0, "magnetic_order": "none"}, "notes_on_the_results": {"notes": ["The bands have a gap of 4.49 eV, against a gap of 4.50 eV without spin–orbit coupling. r²SCAN puts empty f bands too low and filled ones too high, so these results would be unreliable if the narrow f bands of La lay near a band edge, which this calculation doesn't tell.", "Within 0.3 eV of their bottom, the conduction bands have minima at Γ (one valley), at Γ (one valley, 0.26 eV higher) and at the zone-boundary point k = (0.5, 0, 0.5) (one valley, 0.28 eV higher). Here k is in the reciprocal axes of the conventional cell. Valleys with a barrier of under 15 meV between them count as one. Where two bands cross, the interpolation can make the crossing look like a valley.", "The sums count the calculated bands' states within 1.2 eV of the band edges, with BoltzTraP2's limit on the Fermi function's argument (fd._FD_XMAX) set to 60. For the second set, our script finds the mean squared velocity at each energy in bins of 0.005 meV, on up to eight randomly shifted k-meshes. Some of the higher conduction bands in that range were left out, which can make the values at 900 K slightly off.", "BoltzTraP2 interpolated the bands from 322 k-points that symmetry leaves distinct, and misses further points near the edges by about 2 meV. The crystal's lattice planes lie up to 8.1 Å apart, so each k-point near a band edge was put on a line of 12 across the zone, at right angles to those planes. As a check, the sums were repeated with lines of half as many, and with a Fourier series that is smoother from one line to the next, each time with other random shifts. That changes the given tables of Seebeck coefficients and conductivities by 1% or less, with a coefficient's size taken as at least 86 μV/K and at most 500.", "The highest power factor is sought among the dopings of 10¹⁷ to 10²¹ per cm³ that give the coefficient the carriers' own sign, and leave the Fermi level within 0.5 eV of the gap. At 300, 600 and 900 K it is still rising at one of those limits. At 300 K its coefficient is under 100 μV/K in size, so the carriers' own conduction of heat would leave a poor thermoelectric."]}, "run_times": {"this_property": ["r²SCAN+SOC single point with band energies, 4 runs (20 atoms, 36 k-points): from 56 s (bands at 36 k-points) to 10 min (bands at 122 k-points) on 16 vCPUs, summing to 23 min.", "BoltzTraP2, band interpolation and Boltzmann transport, 3 runs (20 atoms, 29 bands): from 42 s (169 irreducible k-points) to 64 s (322 irreducible k-points) on 4 vCPUs (AMD EPYC), summing to 2.6 min.", "BoltzTraP2, band interpolation and search for valleys (20 atoms, 29 bands, 84 irreducible k-points): 2 s on 4 vCPUs (Intel Xeon).", "Together these used 6.3 vCPU-hours."]}}